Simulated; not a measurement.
{"formula": "NH4Gd(C2O4)2·H2O", "space_group": "P2/c", "property": "band gap", "method": {"name": "HSE06, without phonons or spin–orbit coupling", "program": "dft"}, "notes": ["HSE06 with spin–orbit coupling isn't set up here for magnets.", "Coordinates of k are in the reciprocal axes of the conventional cell.", "The remaining notes are on the crystal's structure and ground state.", "r²SCAN+rVV10 can choose the wrong magnetic order, or give one to a crystal that really has none."], "caution": "The crystal's structure or ground state is in some doubt; see the notes after the results.", "values": {"band_gap_eV": 4.9, "gap_type": "direct", "valence_top_at": "zone-boundary point k = (0, 0.5, 0)", "conduction_bottom_at": "zone-boundary point k = (0, 0.5, 0)", "least_direct_gap_eV": 4.9, "band_gap_with_spin_orbit_eV": null}, "structure": {"cell": {"a": 8.024, "b": 6.019, "c": 12.01, "beta": 131.31}, "sites": [["N", "2e", 0, 0.01, 0.25], ["H", "4g", 0.047, 0.0867, 0.7037], ["H", "4g", 0.1324, 0.1077, 0.3328], ["H", "4g", 0.3891, 0.1114, 0.1669], ["Gd", "2f", 0.5, 0.6269, 0.25], ["C", "4g", 0.0332, 0.3878, 0.9868], ["C", "4g", 0.4164, 0.4056, 0.4507], ["O", "2f", 0.5, 1.0152, 0.25], ["O", "4g", 0.1195, 0.2549, 0.6046], ["O", "4g", 0.2356, 0.3558, 0.0584], ["O", "4g", 0.3233, 0.4084, 0.3167], ["O", "4g", 0.3848, 0.2631, 0.5117]], "relaxed_in": "r²SCAN+rVV10", "starting_structure": "a calculated one from the Materials Project"}, "ground_state": {"method": "r²SCAN+rVV10", "program": "dft", "energy_above_hull_meV_per_atom": 41, "band_gap_eV": 3.57, "magnetic_order": "ferromagnetic", "kind_of_order_is_decided_in_this_method": false}, "notes_on_the_results": {"notes": ["Both edges belong to the majority spin.", "The remaining notes are on the crystal's structure and ground state.", "The magnetic order is undecided, since the lowest states are too close to rank with confidence."], "on_the_method": {"known_error": "In our tests on crystals other than halides to which it gave 4 to 6 eV, HSE06 missed 14 measured band gaps by 0.4 eV on average, nearly always too narrow, and 28 edges of absorption by as much, either way."}}, "run_times": {"this_property": ["HSE06 single point with band energies (42 atoms, 12 k-points, bands at 6 k-points, spin-polarised): 68 s on 16 vCPUs (AMD EPYC)."]}}